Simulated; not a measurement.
{"material": "amorphous SiO₂/largely crystalline HfO₂ with an oxide layer of 75% Y and 25% Mg", "family": "dipole layers between amorphous silica and largely crystalline hafnia", "design": {"dopant": "Mg", "codopant": "Y", "share": 75}, "added_cations_1e14_per_cm2": {"Mg": 1.81, "Y": 5.44}, "method": "Learned potentials made this structure. NEP89 quenched the two films, and PET-MAD relaxed them, and then, with every mass set to 25 u, melted the middle of the stack at 5000 K, held it at 3200 K for 4.5 ps, cooled it to 1400 K in 9 ps and then to 100 K, and relaxed it. r²SCAN at 500 eV (PAW, Γ point, dipole correction) then relaxed it for up to 12 steps, towards 0.12 eV/Å. Atoms tagged 0 stayed where the potentials put them, and those tagged 2 moved as one body. The undoped stacks' and crystalline oxides' values were calculated beforehand in the DFT code, with the same PAW files. A threshold shift is the vacuum step of a blank, which is the same stack with a layer of HfO₂, less this stack's.", "check_against_measurements": "This method missed its check: for six elements, differences between mean shifts were 0.32 V off, where 0.25 was allowed and predicting no change gives 0.44. That supports a large change's direction, and not its size. The other quantities are unchecked. Measured with Y alone, in other stacks: −0.14 V for 0.1 nm of its oxide, and −0.22 V for 0.7 nm (Zheng et al., IEEE Transactions on Electron Devices, 2022).", "limits": "There is no silicon channel, gate metal or fixed charge, and the layer was put at the interface by hand. The potentials have no explicit long-range electrostatics. PET-MAD's energies favour large dipoles more than r²SCAN's do, so it probably exaggerates differences between layers. The slab's free faces can set its gap. The melt's height is fixed by an assumed volume for each oxide, which the added thickness mostly repeats.", "note": "This is one small glass. Its step scatters from glass to glass by 0.6 to 1.2 V, depending on the layer, so only the mean of many is a prediction. A state's shares are as the DFT code divides it among the atoms, and another division would give other shares.", "zero_of_the_shifts": "The blank only adds HfO₂ to HfO₂, which should shift nothing, yet its vacuum step lies 0.26 ± 0.05 V from that of the stack with no layer, for an unknown cause. So the zero of these shifts is unsure by about that much, and those from the blank were mostly more negative than the measured ones.", "threshold_shift_of_all_cells_V": {"mean": -0.417, "standard_error": 0.074, "cells": 127, "mean_from_the_stack_with_no_layer": -0.151}, "r2SCAN": {"vacuum_step_hafnia_less_silica_eV": -2.385, "slab_gap_eV": 3.27, "highest_filled_state_shares": {"O": 0.95, "Si": 0.04, "Hf": 0.0, "Y": 0.0, "Mg": 0.01}, "lowest_empty_state_shares": {"O": 0.39, "Si": 0.0, "Hf": 0.61, "Y": 0.0, "Mg": 0.0}, "threshold_shift_V": 0.74, "largest_force_left_eV_per_angstrom": 1.307, "dopants": {"Mg": {"effective_coordination_number": 4.16, "oxygen_bond_angstrom": 1.968, "share_of_its_oxygens_on_Si": 0.56, "share_of_its_oxygens_on_Hf": 0.44}, "Y": {"effective_coordination_number": 5.32, "oxygen_bond_angstrom": 2.273, "share_of_its_oxygens_on_Si": 0.46, "share_of_its_oxygens_on_Hf": 0.58}}, "Si_O_Si_bridges": 42, "oxygens_on_one_Si": 12, "O_O_bonds": 0}, "structure_from_the_learned_potentials": {"cell_angstrom": [10.5, 10.5, 29.0], "elements": "O O O O O O Si Si Si O O O Si O Si Si Si Si O O O O O Si O O O Si O O Si O O O Si O O O Si O O Si O O O O O Si Si O Si O O O O O Si O O Si O Si O Si Si Si O O Si O O O O Hf Hf O Hf Hf O O Hf O O O Hf O O O O O O O Hf O Hf O O O O O Hf Hf O O O Hf Hf Hf O Hf O Hf O O O Hf O Hf O O O O O Hf O O O O O Hf O O Hf O Hf O O O Hf O O Hf Hf O Y O O Y Y O Mg Mg O O Y O Y O O O Y O O", "tags": "1100110000001101000110000111010110110110110000010000101110000101010101111222211212222121212221212122212221121111211212122121111222121111111122121111111111111111111", "positions_angstrom": [[0.935, 5.307, 11.921], [3.251, 5.395, 10.592], [2.245, 6.961, 5.972], [9.739, 0.756, 5.186], [0.019, 1.119, 10.749], [6.149, 0.218, 10.697], [4.377, 3.445, 6.754], [8.325, 4.834, 6.534], [2.793, 5.748, 6.901], [3.972, 4.904, 6.122], [1.731, 2.239, 8.824], [9.006, 8.667, 5.514], [6.11, 1.337, 11.893], [4.536, 7.076, 14.846], [6.05, 4.673, 8.762], [9.299, 8.745, 13.658], [5.438, 9.182, 6.59], [8.047, 7.608, 6.311], [8.058, 1.578, 6.957], [2.115, 2.444, 11.42], [3.938, 7.888, 10.499], [2.16, 9.079, 7.723], [0.265, 2.458, 6.762], [9.608, 6.411, 8.545], [4.755, 3.789, 8.314], [6.96, 4.19, 10.065], [2.785, 6.762, 12.882], [0.239, 10.088, 11.233], [3.973, 8.956, 5.915], [6.648, 4.885, 12.881], [6.451, 1.424, 6.834], [7.308, 2.437, 11.86], [3.17, 4.194, 12.938], [10.213, 9.863, 7.393], [10.153, 4.89, 11.052], [0.039, 3.614, 10.164], [1.187, 9.284, 5.315], [5.537, 6.089, 9.338], [3.294, 2.615, 12.512], [9.506, 5.06, 7.647], [9.56, 6.066, 10.112], [2.557, 5.408, 12.036], [5.422, 9.258, 8.233], [1.712, 4.614, 7.373], [3.032, 2.526, 6.64], [6.487, 8.022, 6.184], [5.645, 2.652, 6.122], [4.019, 6.564, 9.684], [9.346, 2.083, 6.096], [3.34, 6.514, 8.213], [2.411, 8.58, 6.187], [6.914, 4.845, 7.381], [7.718, 8.48, 14.0], [8.411, 7.38, 7.92], [0.409, 9.262, 9.88], [9.564, 9.542, 12.235], [1.008, 2.32, 10.267], [0.404, 7.352, 8.316], [8.251, 6.157, 5.597], [1.647, 2.975, 7.395], [6.047, 0.08, 6.031], [3.384, 7.782, 13.943], [5.942, 1.275, 8.367], [7.319, 4.049, 11.673], [10.173, 9.781, 5.772], [5.246, 0.085, 9.264], [8.738, 3.546, 5.613], [3.767, 0.224, 9.789], [0.667, 8.96, 8.337], [4.721, 2.222, 11.877], [1.634, 9.949, 12.037], [6.251, 0.637, 13.34], [5.595, 1.688, 19.74], [2.061, 4.417, 22.282], [9.058, 4.411, 22.288], [0.309, 0.276, 21.99], [0.314, 7.001, 23.383], [5.805, 5.589, 18.63], [5.537, 9.487, 20.101], [7.312, 5.526, 22.003], [7.196, 8.22, 19.694], [7.312, 0.277, 21.997], [5.563, 5.857, 23.814], [0.293, 2.998, 21.799], [3.81, 1.748, 23.383], [9.009, 4.12, 20.164], [2.059, 0.608, 23.8], [4.297, 6.827, 17.91], [5.558, 3.045, 23.767], [0.495, 9.164, 17.84], [2.069, 8.301, 23.746], [3.828, 8.25, 21.795], [0.305, 1.749, 23.382], [2.061, 5.867, 16.508], [3.819, 7.003, 23.382], [9.009, 6.656, 16.186], [9.065, 8.298, 23.76], [5.566, 6.98, 20.087], [2.065, 5.861, 23.806], [2.053, 3.047, 23.749], [5.564, 9.662, 22.278], [0.499, 8.115, 19.633], [9.061, 0.603, 23.808], [3.814, 0.277, 21.988], [5.569, 8.299, 23.758], [7.358, 2.723, 19.693], [5.555, 0.286, 18.202], [5.564, 4.412, 22.291], [10.139, 9.576, 14.833], [3.941, 2.99, 19.673], [1.982, 3.846, 20.051], [4.122, 5.535, 16.117], [5.556, 0.602, 23.806], [5.33, 0.694, 16.199], [2.069, 9.428, 20.043], [7.308, 1.749, 23.39], [0.6, 1.284, 18.592], [9.06, 9.662, 22.281], [2.21, 0.596, 16.159], [9.067, 5.855, 23.812], [3.818, 2.998, 21.802], [0.04, 6.572, 18.391], [3.816, 5.525, 21.998], [2.132, 0.093, 18.022], [7.143, 9.432, 18.072], [5.607, 4.186, 20.169], [3.507, 1.554, 18.386], [9.052, 3.046, 23.766], [7.306, 2.996, 21.805], [2.062, 9.667, 22.275], [9.125, 9.083, 19.993], [0.31, 5.523, 21.997], [3.9, 8.073, 19.557], [7.264, 4.041, 18.174], [0.071, 2.867, 19.718], [0.158, 4.077, 18.052], [8.968, 1.533, 19.929], [2.185, 8.33, 14.901], [1.789, 5.328, 18.399], [7.68, 6.538, 18.71], [0.308, 8.248, 21.797], [7.316, 7.003, 23.389], [8.921, 5.258, 17.542], [7.318, 8.247, 21.8], [5.872, 9.568, 14.55], [8.909, 4.546, 12.053], [7.346, 1.539, 17.833], [0.413, 7.617, 15.984], [8.213, 5.867, 14.172], [8.433, 4.204, 15.749], [3.393, 9.504, 11.206], [3.694, 1.815, 15.646], [3.807, 4.428, 18.253], [4.458, 3.597, 15.678], [9.09, 0.152, 18.259], [4.001, 9.173, 13.339], [6.615, 3.157, 16.193], [6.056, 5.428, 16.576], [9.952, 7.246, 13.774], [2.986, 1.681, 13.806], [1.71, 10.357, 14.172], [2.185, 6.847, 19.722], [3.892, 9.47, 18.075]]}, "structure_after_r2SCAN": {"cell_angstrom": [10.5, 10.5, 29.0], "elements": "O O O O O O Si Si Si O O O Si O Si Si Si Si O O O O O Si O O O Si O O Si O O O Si O O O Si O O Si O O O O O Si Si O Si O O O O O Si O O Si O Si O Si Si Si O O Si O O O O Hf Hf O Hf Hf O O Hf O O O Hf O O O O O O O Hf O Hf O O O O O Hf Hf O O O Hf Hf Hf O Hf O Hf O O O Hf O Hf O O O O O Hf O O O O O Hf O O Hf O Hf O O O Hf O O Hf Hf O Y O O Y Y O Mg Mg O O Y O Y O O O Y O O", "tags": "1100110000001101000110000111010110110110110000010000101110000101010101111222211212222121212221212122212221121111211212122121111222121111111122121111111111111111111", "positions_angstrom": [[0.891, 5.086, 11.963], [3.192, 5.4, 10.576], [2.245, 6.961, 5.972], [9.739, 0.756, 5.186], [0.184, 1.164, 10.881], [6.196, 0.143, 10.626], [4.377, 3.445, 6.754], [8.325, 4.834, 6.534], [2.793, 5.748, 6.901], [3.972, 4.904, 6.122], [1.731, 2.239, 8.824], [9.006, 8.667, 5.514], [6.187, 1.228, 11.834], [4.75, 6.992, 14.317], [6.05, 4.673, 8.762], [9.416, 8.632, 13.595], [5.438, 9.182, 6.59], [8.047, 7.608, 6.311], [8.058, 1.578, 6.957], [2.257, 2.71, 11.29], [3.944, 7.843, 10.522], [2.16, 9.079, 7.723], [0.265, 2.458, 6.762], [9.608, 6.411, 8.545], [4.755, 3.789, 8.314], [6.94, 4.066, 10.0], [2.511, 6.676, 12.95], [0.323, 10.091, 11.224], [3.973, 8.956, 5.915], [6.449, 4.752, 12.765], [6.451, 1.424, 6.834], [7.358, 2.368, 11.885], [3.368, 4.23, 12.907], [10.213, 9.863, 7.393], [10.093, 4.826, 11.028], [-0.015, 3.575, 10.114], [1.187, 9.284, 5.315], [5.538, 6.056, 9.394], [3.367, 2.598, 12.443], [9.506, 5.06, 7.647], [9.59, 6.062, 10.119], [2.494, 5.336, 11.994], [5.422, 9.258, 8.233], [1.712, 4.614, 7.373], [3.032, 2.526, 6.64], [6.487, 8.022, 6.184], [5.645, 2.652, 6.122], [4.012, 6.543, 9.677], [9.346, 2.083, 6.096], [3.34, 6.514, 8.213], [2.411, 8.58, 6.187], [6.914, 4.845, 7.381], [7.89, 8.138, 13.769], [8.411, 7.38, 7.92], [0.388, 9.319, 9.855], [9.675, 9.616, 12.28], [1.064, 2.374, 10.269], [0.404, 7.352, 8.316], [8.251, 6.157, 5.597], [1.647, 2.975, 7.395], [6.047, 0.08, 6.031], [3.448, 7.775, 13.72], [5.942, 1.275, 8.367], [7.227, 3.975, 11.596], [10.173, 9.781, 5.772], [5.24, 0.084, 9.225], [8.738, 3.546, 5.613], [3.778, 0.254, 9.775], [0.667, 8.96, 8.337], [4.784, 2.086, 11.901], [1.706, 9.881, 12.008], [6.496, 0.43, 13.217], [6.17, 0.603, 18.923], [2.543, 3.273, 21.311], [9.54, 3.266, 21.317], [0.791, -0.869, 21.019], [0.796, 5.856, 22.412], [6.237, 4.464, 17.564], [6.01, 8.34, 19.207], [7.794, 4.382, 21.032], [7.703, 7.082, 18.71], [7.794, -0.868, 21.026], [6.045, 4.712, 22.843], [0.775, 1.853, 20.828], [4.292, 0.603, 22.412], [9.515, 3.053, 19.076], [2.541, -0.537, 22.829], [4.394, 5.354, 17.048], [6.04, 1.901, 22.796], [0.987, 7.955, 16.98], [2.551, 7.156, 22.775], [4.31, 7.105, 20.823], [0.787, 0.604, 22.411], [2.597, 4.874, 15.414], [4.301, 5.858, 22.411], [9.624, 5.737, 15.626], [9.547, 7.153, 22.789], [6.015, 5.866, 18.975], [2.547, 4.716, 22.835], [2.534, 1.903, 22.778], [6.046, 8.518, 21.307], [0.976, 6.91, 18.715], [9.543, -0.542, 22.837], [4.295, -0.868, 21.017], [6.051, 7.154, 22.787], [7.862, 1.674, 18.66], [6.006, -0.807, 17.497], [6.046, 3.267, 21.32], [9.944, 9.608, 14.845], [4.414, 1.763, 18.77], [2.515, 2.776, 19.127], [4.669, 4.88, 14.799], [6.037, -0.542, 22.834], [5.498, 0.013, 15.693], [2.567, 8.21, 19.108], [7.79, 0.604, 22.419], [1.12, -0.014, 17.865], [9.542, 8.517, 21.31], [2.701, 0.244, 15.782], [9.549, 4.711, 22.841], [4.3, 1.854, 20.83], [0.661, 5.306, 17.561], [4.298, 4.38, 21.027], [2.644, -1.145, 17.08], [7.567, 8.321, 17.145], [6.031, 3.116, 19.173], [3.959, 0.019, 18.072], [9.533, 1.901, 22.794], [7.788, 1.851, 20.834], [2.544, 8.522, 21.303], [9.598, 7.921, 19.05], [0.792, 4.379, 21.026], [4.322, 6.924, 18.636], [7.613, 2.981, 17.099], [0.642, 1.719, 18.694], [0.792, 2.878, 17.033], [9.449, 0.491, 18.915], [2.379, 8.354, 14.836], [2.534, 4.225, 17.383], [8.159, 5.35, 17.868], [0.79, 7.104, 20.826], [7.798, 5.858, 22.418], [9.501, 4.117, 16.772], [7.8, 7.102, 20.828], [5.98, 9.063, 14.122], [8.793, 4.508, 11.955], [7.81, 0.436, 16.887], [1.01, 6.537, 15.154], [8.197, 5.541, 14.049], [8.87, 3.394, 14.942], [3.394, 9.495, 11.12], [4.059, 1.506, 15.281], [4.232, 2.832, 17.093], [5.279, 2.968, 14.655], [9.578, -0.981, 17.229], [4.053, 9.101, 13.016], [7.234, 1.994, 15.088], [6.556, 5.105, 15.584], [10.235, 7.261, 13.497], [2.852, 1.714, 13.666], [1.49, 10.457, 14.076], [2.702, 5.668, 18.856], [4.445, 8.212, 17.086]]}, "run_times": ["melt and quench of 2 cells with the learned potential PET-MAD, 64 runs (163 atoms): 2,088 to 6,359 s each on 4 vCPUs (AMD EPYC, Intel Xeon).", "r²SCAN relaxation, 127 runs (163 atoms): 118 to 863 s each on 16 vCPUs (AMD EPYC, Intel Xeon).", "HSE06 single point, 4 runs (163 atoms): 732 to 803 s each on 16 vCPUs (AMD EPYC, Intel Xeon)."]}